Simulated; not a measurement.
{"formula": "AgInW2O8", "space_group": "P2/c", "property": "point defect", "of": {"defect": "F on O's site", "site": ["O", "4g", 0.369, 0.3961, 0.4514]}, "method": {"name": "HSE06 supercell at one k-point, with the atoms held where r²SCAN left them after a search in PBEsol, and corrected for its size", "program": "VASP 6.6.1, with our DFT code for the band gap and the permittivities, and pydefect 0.10.1 for the correction"}, "notes": ["Only the nearest neighbours are listed, so longer bonds may be left out.", "In such a compound of W, HSE06's gap may be too wide as well as too narrow, and the levels' depths err with it.", "The remaining notes are on the crystal's structure and ground state.", "r²SCAN puts Cu's and Ag's filled d levels too high, so such a compound's gap is typically 0.8 to 1.5 eV too narrow, and can close."], "caution": "Some of these results are doubtful; see the notes after them.", "values": {"host_band_gap_eV": 3.52, "stable_charges": [1, 0], "further_charges_may_be_stable": true, "transition_levels": [{"charges": "+1/0", "above_valence_band_eV": 2.7, "below_conduction_band_eV": 0.82}]}, "structure": {"cell": {"a": 10.271, "b": 5.84, "c": 5.039, "beta": 90.84}, "sites": [["Ag", "2e", 0, 0.186, 0.25], ["In", "2f", 0.5, 0.1858, 0.25], ["W", "4g", 0.2597, 0.3223, 0.7549], ["O", "4g", 0.1476, 0.1319, 0.6197], ["O", "4g", 0.1714, 0.4051, 0.0622], ["O", "4g", 0.369, 0.3961, 0.4514], ["O", "4g", 0.3847, 0.1234, 0.8963]], "relaxed_in": "r²SCAN", "starting_structure": "a calculated one from the Materials Project"}, "ground_state": {"method": "r²SCAN", "program": "our DFT code", "energy_above_hull_meV_per_atom": 0, "magnetic_order": "none"}, "notes_on_the_results": {"notes": ["Charges from +1 to −1 were calculated, in a supercell of 96 atoms whose images lie 11.6 Å apart. There, at one mean-value k-point, away from Γ, VASP relaxed 13 defect structures with PBEsol, and then, with r²SCAN, the best at each charge that the defect held. A relaxation stops, often at its first step in the second functional, once it is predicted to gain under 4 meV more in the first or 8 meV in the second, and that gain is counted. One that runs out of steps may have up to 50 meV left. The size correction (after Kumagai and Oba) uses a static permittivity of 11.0 to 17.4 by axis. Of three sites it is on the one that is lowest at a charge of +1, by 0.04 and 0.13 eV in PBEsol. Its other charges were started only there, and on another site its levels may differ. Of the four sites that O has, only three were calculated.", "VASP then ran HSE06 on three of the defect's structures and on the perfect cell, with the atoms held. Those are the states that were stable in r²SCAN or might become so, and the hybrid hasn't tested any other charge. The valence-band top is the perfect cell's highest level, moved by r²SCAN's step from its k-point to the true top, and the gap of 3.5 eV is HSE06's by our DFT code. These values leave out spin–orbit coupling, which narrows the ground state's gap by 0.08 eV.", "As the Fermi level rises through the gap, the defect's charge goes from +1 to 0. (+1/0) lies 2.70 eV above the valence-band top and 0.82 eV below the conduction-band bottom. No negative state was found to be stable in the gap (but no starting structure put a second electron into the first one's distortion).", "Counting from the valence-band top, the study from r²SCAN's energies, in the same gap, has (+1/0) at 2.67 eV. That study's energy at a charge of 0 isn't plain r²SCAN's, whose self-interaction tends to spread a carrier. The trapped electron's energy is taken from its orbital, as calculated in the same structure without that carrier.", "At a charge of +1, it has 1 In at 2.15 Å, 2 W at 2.15 to 2.41 Å and 1 O at 2.42 Å, where O had 2 W at 1.96 to 2.22 Å, 1 In at 2.09 Å and 1 O at 2.41 Å. At a charge of 0, with one unpaired electron and 72% of the atoms' spin on one W, it has 1 In at 2.14 Å, 2 W at 2.19 to 2.44 Å and 1 O at 2.40 Å, where O had 2 W at 1.96 to 2.22 Å, 1 In at 2.09 Å and 1 O at 2.41 Å.", "With self-interaction taken out, the study in r²SCAN traps an electron 0.85 eV from the conduction-band bottom, at a charge of 0. Methods can differ by half an eV or more on such a carrier, even on one structure.", "At a charge of −1 the extra electrons spread widely from each of the search's usual starting structures that settled in PBEsol, whose conduction band lies too low. So four distorted starting structures were relaxed again at a k-point where that band lies 0.06 eV higher. None gave a settled structure with those electrons localised in the gap. A DX centre isn't ruled out.", "Another form of this crystal is 3 meV per atom lower, so this one may be unstable to a distortion that this supercell can't hold."], "on_the_method": {"known_error": "Twenty donors' levels were 0.13 eV from measured ones on average, but the eight deeper than 0.1 eV were 0.3 off and the worst 1.2."}}, "run_times": {"this_property": ["Our DFT code, r²SCAN single point (24 atoms, 36 k-points): 15 s on 4 vCPUs (AMD EPYC).", "Our DFT code, HSE06 single point with band energies (24 atoms, 36 k-points, bands at 6 k-points): 3.8 min on 16 vCPUs (AMD EPYC).", "Our DFT code, r²SCAN single point with band energies (24 atoms, 64 k-points, bands at 4 k-points): 21 s on 4 vCPUs (AMD EPYC).", "Our DFT code, r²SCAN DFPT Γ-point phonons, permittivity and Born charges with their ground state (24 atoms, 48 k-points, further k-points of its own for the field's response): 87 s on 16 vCPUs (AMD EPYC).", "pydefect, finite-size charge corrections, 21 runs: 2 to 3 s each on 4 vCPUs, summing to 48 s.", "Its runs, timed or not, include those on the perfect crystal, and the semilocal search for the defect's structures."]}}